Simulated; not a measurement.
{"formula": "Ba2BiTaO6", "space_group": "C2/m", "property": "point defect", "of": {"defect": "interstitial H"}, "method": {"name": "HSE06 supercell at one k-point, with the atoms held where r²SCAN left them after a search in PBEsol, and corrected for its size", "program": "VASP 6.6.1, with our DFT code for the band gap and the permittivities, and pydefect 0.10.1 for the correction", "known_error": "Hydrogen's levels were 0.09 eV from measured ones on average in eight semiconductors, though in wide gaps it came out deep where a shallow state is also seen."}, "notes": ["Charges from +1 to −1 were calculated, in a supercell of 60 atoms whose images lie 10.5 Å apart. There, at one mean-value k-point, away from Γ, VASP relaxed twelve defect structures with PBEsol, and then, with r²SCAN, the best at each charge that the defect held. A relaxation stops, often at its first step in the second functional, once it is predicted to gain under 4 meV more in the first or 8 meV in the second, and that gain is counted. One that runs out of steps may have up to 50 meV left. The size correction (after Kumagai and Oba) uses a static permittivity of 86 to 122 by axis.", "Only its likeliest places were calculated, so a lower one may have been missed. Only the nearest neighbours are listed, so longer bonds may be left out.", "In such a compound of Bi and Ta, HSE06's gap may be too wide as well as too narrow, and the levels' depths err with it.", "The remaining notes are on the crystal's structure and ground state.", "With spin–orbit coupling a gap in r²SCAN is usually too narrow, so it needn't be nearer the real one than the gap without."], "caution": "Some of these results are doubtful; see the notes after them.", "values": {"host_band_gap_eV": 3.53, "stable_charges": [1, -1], "transition_levels": [{"charges": "+1/-1", "above_valence_band_eV": 2.33, "below_conduction_band_eV": 1.2}]}, "structure": {"cell": {"a": 10.462, "b": 6.046, "c": 6.11, "beta": 125.29}, "sites": [["Ba", "4i", 0.2488, 0, 0.7442], ["Bi", "2a", 0, 0, 0], ["Ta", "2d", 0, 0.5, 0.5], ["O", "4i", 0.2712, 0, 0.2073], ["O", "8j", 0.0347, 0.2678, 0.3073]], "relaxed_in": "r²SCAN", "starting_structure": "a calculated one from the Materials Project"}, "ground_state": {"method": "r²SCAN", "program": "our DFT code", "energy_above_hull_meV_per_atom": 10, "magnetic_order": "none"}, "notes_on_the_results": {"notes": ["The perfect crystal gains by a distortion that a defect or a carrier set off in another calculation, so it is probably unstable at 0 K, and these numbers are for the undistorted form.", "VASP then ran HSE06 on four of the defect's structures and on the perfect cell, with the atoms held. Those are the states that were stable in r²SCAN or might become so, and the hybrid hasn't tested any other charge. The valence-band top is the perfect cell's highest level, moved by r²SCAN's step from its k-point to the true top, and the gap of 3.5 eV is HSE06's by our DFT code. These values leave out spin–orbit coupling, which narrows the ground state's gap by 0.59 eV.", "As the Fermi level rises through the gap, the defect's charge goes from +1 to −1. (+1/−1) lies 2.33 eV above the valence-band top and 1.20 eV below the conduction-band bottom. It takes more than one electron at once (negative U), and there the charge 0 lies 0.43 eV higher.", "Counting from the valence-band top, the study from r²SCAN's energies, in the same gap, has (+1/−1) at 2.25 eV.", "At a charge of +1, it has 1 O at 0.97 Å. At a charge of −1, it has 1 Bi at 1.94 Å, 2 O at 2.34 Å and 2 Ba at 2.45 Å.", "The remaining notes are on the crystal's structure and ground state.", "Without spin–orbit coupling, a wide gap in r²SCAN of an oxide of Bi is typically within about 10% of the measured edge of absorption."]}, "run_times": {"this_property": ["Our DFT code, r²SCAN single point (10 atoms, 4×4×4 k-mesh): 7 s on 4 vCPUs (AMD EPYC).", "Our DFT code, HSE06 single point with band energies (10 atoms, 4×4×4 k-mesh, bands at 1 k-point): 62 s on 16 vCPUs (AMD EPYC).", "Our DFT code, r²SCAN single point with band energies (10 atoms, 5×5×5 k-mesh, bands at 4 k-points): 13 s on 4 vCPUs (AMD EPYC).", "Our DFT code, r²SCAN DFPT Γ-point phonons, permittivity and Born charges with their ground state (10 atoms, 105 k-points, further k-points of its own for the field's response): 30 s on 16 vCPUs (AMD EPYC).", "Our DFT code, r²SCAN DFPT Γ-point phonons with their ground state (10 atoms, 7×7×7 k-mesh): 33 s on 16 vCPUs (AMD EPYC).", "pydefect, finite-size charge corrections, 20 runs: 2 s each on 4 vCPUs, summing to 40 s.", "Its runs, timed or not, include those on the perfect crystal, and the semilocal search for the defect's structures."]}}